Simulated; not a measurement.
{"material": "amorphous In₆₁Zn₃₀Sn₉ oxide", "family": "amorphous oxide semiconductors", "design": {"base": "In", "second": "Sn", "second_percent": 9, "third": "Zn", "third_percent": 30, "fourth": null, "fourth_percent": 0}, "nominal_atomic_percent": {"In": 25.47, "O": 58.25, "Sn": 3.76, "Zn": 12.53}, "method": "One cell of this glass, which learned potentials quenched from the melt and DFT then relaxed. One cell's values scatter about the glass's. Springs kept the hot anions from pairing. So fast a quench leaves more disorder than a real glass has, and the composition may really crystallise or unmix. VASP then calculated the cells in r²SCAN+rVV10 at one k-point, without spin. A cell counts as relaxed if no force is over 0.15 eV/Å. A learned potential proposes how the ions follow a strain or a field, and directions in which it slides are pinned. That can leave one cell's modulus a fifth too high. The moduli are Voigt's averages, an upper bound. Neighbours are counted within 1.32 times the cation's usual distance to its three nearest anions, and their means are over the cations. The mean bond length averages each kind of bond's median. The formation energy is from the elements' crystals and molecules, whose runs had their own cutoff and k-meshes, with no correction. The electrons' responses are plain r²SCAN's. The spectrum is of independent electrons on a finer mesh, with the empty bands raised by HSE06's shift. Tauc's line is fitted where α is 30,000 to 200,000 per cm, and no gap is given where it ends well below the cells' lowest transitions. The index is at 633 nm, from ε∞ in a finite field, with that spectrum's dispersion.", "check_against_measurements": {"summary": "Against measurements on dense films and bulk glasses of oxides and oxynitrides, this method's mean error, and its root-mean-square error in a change, were: density 1% low and 5% (45 cases); Young's modulus 18% low and 21% (29 cases); index 1% high and 3% (34 cases); dielectric constant κ 3% low and 37% (76 cases); Tauc gap 13% low and 23% (31 cases, and 1 with no value). Over amorphous materials of all sorts, they were 1% high and 2% for 50 bond lengths, and 1% high and 13% for 53 coordination numbers. No formation energy or thermal conductivity was compared.", "properties": {"density": {"bar": "met", "least_change_taken_as_resolved": "12%"}, "Young's modulus": {"bar": "missed, with an error in a change of 21% (23% among films), against a bar of 11% and 64% for predicting no change", "least_change_taken_as_resolved": "26%"}, "refractive index": {"bar": "missed, with an error in a change of 4.1% among films, against a bar of 3.5% and 19% for predicting no change", "least_change_taken_as_resolved": "7%"}, "dielectric constant κ": {"bar": "missed, with an error in a change of 37% (45% among films), against a bar of 15% and 90% for predicting no change", "least_change_taken_as_resolved": "57%"}, "mean bond length": {"bar": "missed, with an error in a change of 2.7% among films, against a bar of 2% and 22% for predicting no change", "least_change_taken_as_resolved": "4%"}, "mean coordination number": {"bar": "missed, with an error in a change of 13% (15% among films), against a bar of 10% and 69% for predicting no change", "least_change_taken_as_resolved": "17%"}}}, "atoms_in_the_cell": {"In": 26, "O": 60, "Sn": 4, "Zn": 13}, "density_g_per_cm3": 6.672, "youngs_modulus_gpa": 122.641, "mean_coordination": 5.372, "mean_bond_length_angstrom": 2.117, "formation_energy_ev_per_atom": -1.727, "bulk_modulus_gpa": 122.381, "shear_modulus_gpa": 46.003, "failures": [], "structure_from_the_learned_potential": {"cubic_cell_side_angstrom": 10.97, "positions_angstrom": {"In": [[1.524, 2.062, 10.547], [10.01, 3.136, 2.335], [9.908, 1.224, 8.487], [1.799, 5.171, 4.555], [10.459, 7.663, 9.829], [3.229, 4.803, 9.888], [10.002, 0.318, 4.313], [4.212, 1.636, 4.794], [9.969, 5.921, 6.652], [7.428, 3.409, 4.851], [6.061, 7.037, 9.098], [7.542, 9.927, 8.969], [7.315, 4.046, 8.103], [4.566, 1.935, 1.089], [6.996, 0.644, 6.143], [4.813, 2.0, 8.49], [7.071, 0.389, 2.743], [7.714, 2.078, 0.016], [2.117, 10.503, 2.557], [10.317, 0.033, 0.718], [2.755, 7.356, 2.469], [2.345, 7.487, 7.462], [5.197, 9.837, 0.549], [10.64, 7.977, 2.08], [4.602, 4.841, 6.223], [9.739, 9.058, 6.731]], "O": [[1.395, 8.126, 9.197], [6.64, 9.342, 2.17], [3.951, 9.571, 9.836], [8.864, 4.32, 3.615], [0.979, 4.213, 2.853], [4.373, 4.363, 0.563], [10.902, 2.133, 3.99], [6.236, 3.119, 1.755], [3.494, 5.675, 3.316], [3.888, 6.78, 9.156], [3.719, 2.753, 2.899], [0.575, 4.468, 6.153], [8.645, 7.52, 5.756], [6.166, 5.772, 7.289], [6.283, 3.02, 9.702], [1.176, 1.209, 1.513], [5.981, 0.268, 8.276], [6.199, 8.588, 7.688], [6.27, 5.895, 1.937], [3.03, 3.457, 5.458], [6.309, 0.668, 0.722], [4.32, 7.945, 1.181], [3.996, 0.02, 1.847], [7.43, 5.554, 9.778], [8.66, 4.338, 6.475], [3.078, 9.315, 6.754], [8.698, 1.784, 5.415], [0.392, 7.522, 6.492], [0.234, 10.113, 5.652], [0.344, 0.536, 9.871], [1.661, 8.718, 1.169], [6.277, 1.678, 4.153], [9.747, 8.98, 0.414], [10.866, 10.046, 2.762], [0.077, 3.533, 0.39], [8.641, 7.45, 2.564], [2.274, 6.191, 0.313], [0.861, 7.006, 3.53], [9.016, 3.057, 9.177], [8.681, 10.847, 7.319], [2.81, 8.912, 3.909], [8.918, 1.273, 1.847], [0.355, 1.854, 7.044], [3.566, 1.936, 10.255], [1.509, 3.71, 9.133], [9.081, 8.478, 8.58], [10.243, 5.814, 8.766], [5.877, 7.962, 4.558], [3.025, 6.226, 6.021], [5.09, 10.855, 5.661], [8.499, 4.038, 0.824], [8.126, 10.323, 4.39], [8.653, 0.406, 10.099], [10.364, 6.269, 0.526], [3.861, 3.958, 8.025], [3.099, 1.388, 7.249], [2.356, 0.734, 4.376], [6.191, 2.733, 6.762], [5.748, 4.585, 4.493], [6.715, 8.596, 10.451]], "Sn": [[4.918, 4.449, 2.63], [9.667, 4.656, 10.278], [1.982, 3.119, 7.239], [2.875, 8.045, 10.557]], "Zn": [[8.113, 5.552, 2.417], [4.588, 9.879, 7.901], [7.93, 8.442, 0.967], [4.371, 9.175, 5.075], [1.968, 0.069, 6.267], [6.706, 7.344, 6.232], [0.984, 5.154, 1.211], [10.239, 2.972, 5.74], [1.133, 8.484, 4.876], [7.848, 8.441, 4.069], [6.353, 4.583, 0.187], [5.712, 7.598, 2.641], [1.755, 2.358, 3.195]]}}, "structure_relaxed_by_dft": {"cubic_cell_side_angstrom": 10.946, "positions_angstrom": {"In": [[1.525, 2.051, 10.529], [10.002, 3.123, 2.341], [9.892, 1.208, 8.464], [1.804, 5.17, 4.553], [10.431, 7.645, 9.817], [3.203, 4.818, 9.863], [9.978, 0.316, 4.308], [4.204, 1.63, 4.801], [9.953, 5.903, 6.632], [7.414, 3.407, 4.841], [6.04, 7.032, 9.071], [7.527, 9.909, 8.958], [7.302, 4.049, 8.088], [4.552, 1.929, 1.085], [6.986, 0.628, 6.136], [4.8, 2.007, 8.477], [7.052, 0.388, 2.74], [7.698, 2.081, 0.027], [2.111, 10.486, 2.554], [10.297, 0.024, 0.72], [2.745, 7.342, 2.444], [2.341, 7.473, 7.443], [5.194, 9.816, 0.539], [10.611, 7.955, 2.086], [4.609, 4.805, 6.214], [9.72, 9.026, 6.719]], "O": [[1.382, 8.121, 9.171], [6.625, 9.322, 2.174], [3.953, 9.572, 9.79], [8.843, 4.302, 3.602], [0.979, 4.208, 2.861], [4.335, 4.339, 0.561], [10.881, 2.128, 3.996], [6.23, 3.109, 1.745], [3.487, 5.669, 3.296], [3.869, 6.779, 9.131], [3.717, 2.744, 2.899], [0.578, 4.457, 6.15], [8.625, 7.493, 5.739], [6.153, 5.764, 7.279], [6.269, 3.019, 9.679], [1.17, 1.206, 1.516], [5.992, 0.291, 8.261], [6.182, 8.587, 7.663], [6.251, 5.879, 1.913], [3.021, 3.443, 5.439], [6.297, 0.666, 0.715], [4.31, 7.929, 1.154], [3.99, 0.013, 1.838], [7.409, 5.554, 9.759], [8.635, 4.33, 6.46], [3.054, 9.294, 6.719], [8.668, 1.776, 5.417], [0.395, 7.504, 6.477], [0.227, 10.093, 5.645], [0.353, 0.519, 9.849], [1.649, 8.73, 1.154], [6.253, 1.67, 4.148], [9.72, 8.958, 0.419], [10.839, 10.015, 2.769], [0.091, 3.512, 0.395], [8.62, 7.418, 2.56], [2.26, 6.2, 0.313], [0.865, 6.994, 3.527], [9.004, 3.045, 9.146], [8.67, 10.813, 7.306], [2.818, 8.891, 3.877], [8.906, 1.259, 1.862], [0.367, 1.828, 7.027], [3.557, 1.904, 10.229], [1.492, 3.702, 9.119], [9.05, 8.455, 8.569], [10.222, 5.804, 8.744], [5.854, 7.934, 4.544], [3.026, 6.19, 6.027], [5.081, 10.817, 5.675], [8.491, 4.022, 0.82], [8.1, 10.298, 4.394], [8.642, 0.409, 10.089], [10.342, 6.248, 0.534], [3.841, 3.961, 8.022], [3.109, 1.388, 7.228], [2.359, 0.719, 4.37], [6.128, 2.763, 6.73], [5.74, 4.579, 4.473], [6.698, 8.572, 10.428]], "Sn": [[4.907, 4.438, 2.62], [9.667, 4.635, 10.251], [1.974, 3.112, 7.224], [2.864, 8.059, 10.522]], "Zn": [[8.102, 5.523, 2.376], [4.584, 9.891, 7.836], [7.907, 8.408, 0.968], [4.362, 9.145, 5.057], [1.948, 0.073, 6.264], [6.692, 7.327, 6.216], [0.993, 5.138, 1.219], [10.215, 2.963, 5.733], [1.151, 8.486, 4.87], [7.816, 8.422, 4.052], [6.326, 4.583, 0.175], [5.686, 7.576, 2.63], [1.762, 2.356, 3.209]]}}, "run_times": ["melt and quench on the learned potential PET-MAD-S 1.6 (with VASP's single points, to correct its pressure), 6 runs (100 to 103 atoms): 2,608 to 5,540 s each on 16 vCPUs (AMD EPYC, Intel Xeon).", "r²SCAN+rVV10 relaxation in VASP, 6 runs (100 to 103 atoms): 1,375 to 5,205 s each on 16 vCPUs (AMD EPYC, Intel Xeon).", "r²SCAN response to a field in VASP, 4 runs (100 to 103 atoms): 1,782 to 4,461 s each on 16 vCPUs (AMD EPYC, Intel Xeon).", "r²SCAN+rVV10 force constants in VASP, 4 runs (100 to 103 atoms): 1,547 to 2,621 s each on 16 vCPUs (AMD EPYC).", "r²SCAN+rVV10 elastic constants in VASP, 6 runs (100 to 103 atoms): 2,597 to 5,622 s each on 16 vCPUs (AMD EPYC, Intel Xeon).", "HSE06 levels in VASP, 4 runs (100 to 103 atoms): 197 to 345 s each on 16 vCPUs (AMD EPYC, Intel Xeon).", "r²SCAN optical spectrum in VASP, 4 runs (100 to 103 atoms): 1,355 to 2,554 s each on 16 vCPUs (AMD EPYC, Intel Xeon)."]}